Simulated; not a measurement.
{"formula": "BaIn2O4", "space_group": "P2_1/c", "property": "relaxed structure and ground state", "method": {"name": "vdW-DF3-opt2", "program": "VASP 6.6.1", "in_general": "The crystal is relaxed with density functional theory in VASP, a plane-wave PAW code, using vdW-DF3-opt2, a nonlocal van der Waals functional, with spin. DFT starts from a learned potential's guess (PET-MAD or PET-OMat) where that lies near the starting structure, and from the starting structure too where the guess goes far. A few collinear magnetic orders are tried wherever a moment survives, and the relaxation keeps the starting symmetry unless such an order lowers it. All this is at 0 K, for perfectly ordered crystals, without zero-point energy, spin–orbit coupling or a Hubbard U. VASP gives the energies, forces and stresses, and our own optimiser moves the atoms and the cell, with the stress corrected for the finite cutoff."}, "structure": {"cell": {"a": 10.432, "b": 5.866, "c": 14.495, "beta": 109.84}, "sites": [["Ba", "4e", 0.0803, 0.2446, 0.4393], ["Ba", "4e", 0.2452, 0.7441, 0.3087], ["In", "4e", 0.082, 0.2443, 0.1866], ["In", "4e", 0.2723, 0.7481, 0.5693], ["In", "4e", 0.379, 0.2452, 0.6923], ["In", "4e", 0.444, 0.2455, 0.4453], ["O", "4e", 0.0097, 0.0237, 0.2709], ["O", "4e", 0.0908, 0.6906, 0.446], ["O", "4e", 0.1879, 0.0428, 0.6133], ["O", "4e", 0.2152, 0.5079, 0.6552], ["O", "4e", 0.2819, 0.1979, 0.8166], ["O", "4e", 0.3663, 0.5779, 0.9784], ["O", "4e", 0.4188, 0.0539, 0.0654], ["O", "4e", 0.4625, 0.5968, 0.19]], "relaxed_in": "vdW-DF3-opt2", "starting_structure": "a calculated one from the Materials Project", "before_relaxation": {"space_group": "P2_1/c", "cell": {"a": 10.577, "b": 5.93, "c": 14.674, "beta": 109.97}, "sites": [["Ba", "4e", 0.0797, 0.2437, 0.4388], ["Ba", "4e", 0.2447, 0.7424, 0.3093], ["In", "4e", 0.0822, 0.2426, 0.1863], ["In", "4e", 0.2733, 0.7492, 0.5704], ["In", "4e", 0.3788, 0.2457, 0.6939], ["In", "4e", 0.4443, 0.2461, 0.4468], ["O", "4e", 0.0093, 0.0172, 0.2682], ["O", "4e", 0.0907, 0.6934, 0.4469], ["O", "4e", 0.1883, 0.0432, 0.6146], ["O", "4e", 0.2167, 0.5073, 0.6556], ["O", "4e", 0.2835, 0.2016, 0.8177], ["O", "4e", 0.3674, 0.5788, 0.9798], ["O", "4e", 0.4186, 0.0523, 0.0652], ["O", "4e", 0.4602, 0.5962, 0.1917]]}}, "values": {"volume_Å3_per_atom": 14.9, "density_g_per_cm3": 6.86, "formation_energy_eV_per_atom": -2.071, "band_gap_eV": 1.31, "least_direct_gap_eV": 1.31, "magnetic_order": "none"}, "notes_on_the_results": {"notes": ["Relaxed BaIn₂O₄: space group P2_1/c, 56 atoms in the primitive cell, 14.90 Å³ per atom, 6.86 g/cm³", "Neighbours: Ba1 has 11 O at 2.62 to 3.41 Å [1 more O at 3.58 Å]. Ba2 has 9 O at 2.57 to 3.39 Å [1 more O at 3.54 Å]. In1 has 6 O at 2.09 to 2.31 Å [InO₆ octahedron, uneven bonds, angles 79 to 97°]. In2 has 6 O at 2.10 to 2.35 Å [InO₆ octahedron, uneven bonds, angles 78 to 105°]. In3 and In4 have 6 O at 2.08 to 2.62 Å. O1 has 2 In at 2.09 Å (162° apart) and 4 Ba (3 at 2.64 to 2.85 and 1 at 3.30 Å). O2 has 2 In at 2.14 and 2.17 Å (162° apart) and 4 Ba at 2.62 to 3.25 Å. O3 and O4 have 3 In at 2.10 to 2.27 Å and 3 Ba (1 at 2.59 to 2.66 and 2 at 3.13 to 3.34 Å). O5 has 3 In (1 at 2.08, 1 at 2.31 and 1 at 2.36 Å) and 3 Ba (1 at 2.62, 1 at 3.20 and 1 at 3.29 Å). O6 has 3 In (2 at 2.15 and 1 at 2.18 Å) and 2 Ba at 2.57 and 3.41 Å. O7 has 4 In (1 at 2.19, 2 at 2.34 and 1 at 2.35 Å). O8 has 4 In at 2.14 to 2.62 Å and 1 Ba at 3.39 Å. The shortest In–In distance is 3.04 Å and Ba–In 3.44 Å.", "Formation energy: −2.071 eV per atom, from bcc Ba (space group Im-3m), tetragonal In (space group I4/mmm) and O₂ molecules.", "Magnetism: no moments survive from a start with parallel spins.", "Band gap (vdW-DF3-opt2): 1.31 eV, direct, at Γ."]}, "run_times": {"this_calculation": ["The learned potential PET-MAD, first guess at the structure, which DFT may not use (56 atoms): 16 s on 4 vCPUs (Intel Xeon).", "VASP, vdW-DF3-opt2 single point, 2 runs (56 atoms): 14 min (9 k-points, spin-polarised, light settings) and 27 min (30 k-points) on 32 vCPUs (AMD EPYC).", "The learned potential PET-OMat, finite-difference Hessian to precondition DFT's relaxation (56 atoms): 18 s on 4 vCPUs (AMD EPYC).", "VASP, vdW-DF3-opt2 relaxation (56 atoms, 9 k-points, 3 steps): 22 min on 32 vCPUs (AMD EPYC).", "VASP, vdW-DF3-opt2 single point with band energies (56 atoms, 12 k-points, bands at 55 k-points): 84 min on 32 vCPUs (AMD EPYC).", "Together these used 79 vCPU-hours."]}}